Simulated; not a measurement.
{"formula": "TiO", "space_group": "P1", "property": "relaxed structure and formation energy", "method": {"name": "r²SCAN+U (U = 1.4 eV on Ti)", "program": "dft", "known_error": "On oxides and halides with a U in our tests, it missed measured formation enthalpies by 0.03 eV per atom and volumes by 1% on average. Its competing phases and elements may have used any of our builds. Put on one zero, their energies agreed within 0.13 meV per atom in nine of ten, but about one magnetic run in fifty ended in another state."}, "notes": ["The hull is built from a list of measured and predicted phases of these elements, in the same method. Most of those were relaxed by a learned potential and then loosely by DFT, which in a few left the potential's cell as it was.", "The energies of the metals with a U, and of O₂, F₂ and Cl₂, each have a shift that is fitted to measured formation enthalpies.", "A label such as Ti1 counts that element's sites, in the structure's order.", "The formation energy is relative to Ti's fitted energy and O₂'s fitted energy.", "r²SCAN+U can choose the wrong magnetic order, or give one to a crystal that really has none.", "A U can give moments to a compound with one d electron that really has none, as it does the metal SrVO₃, and VO₂, whose ions really pair."], "caution": "Some of these results are doubtful; see the notes after them.", "structure": {"cell": {"a": 4.998, "b": 5.416, "c": 5.777, "alpha": 74.74, "beta": 89.94, "gamma": 82.05}, "sites": [["Ti", "1a", 0, 0, 0], ["Ti", "1a", 0.0032, 0.9979, 0.5053], ["Ti", "1a", 0.1023, 0.466, 0.6346], ["Ti", "1a", 0.1008, 0.467, 0.1377], ["Ti", "1a", 0.5373, -0.0008, 0.7481], ["Ti", "1a", 0.5882, 0.4901, 0.3754], ["Ti", "1a", 0.5998, 0.4594, 0.894], ["O", "1a", 0.2036, 0.7292, 0.321], ["O", "1a", 0.2247, 0.7354, 0.8171], ["O", "1a", 0.3044, 0.2152, 0.9453], ["O", "1a", 0.3101, 0.2227, 0.4467], ["O", "1a", 0.7347, 0.7243, 0.5858], ["O", "1a", 0.7382, 0.7316, 0.0545], ["O", "1a", 0.8016, 0.2211, 0.2037]], "relaxed_in": "r²SCAN+U (U = 1.4 eV on Ti)", "before_relaxation": {"source": "a calculated one from the Open Quantum Materials Database", "space_group": "P1", "cell": {"a": 4.937, "b": 5.325, "c": 5.825, "alpha": 74.22, "beta": 89.92, "gamma": 82.33}, "sites": [["Ti", "1a", 0, 0, 0], ["Ti", "1a", 0.0003, 0.9987, 0.5061], ["Ti", "1a", 0.0754, 0.4599, 0.6372], ["Ti", "1a", 0.0961, 0.4647, 0.1379], ["Ti", "1a", 0.5508, 0.0119, 0.7477], ["Ti", "1a", 0.5835, 0.4825, 0.3735], ["Ti", "1a", 0.5929, 0.4594, 0.898], ["O", "1a", 0.1969, 0.7249, 0.3257], ["O", "1a", 0.2169, 0.736, 0.8168], ["O", "1a", 0.3041, 0.2163, 0.946], ["O", "1a", 0.3067, 0.2194, 0.4489], ["O", "1a", 0.7202, 0.7235, 0.5867], ["O", "1a", 0.7314, 0.7286, 0.057], ["O", "1a", 0.7939, 0.2156, 0.2026]]}}, "values": {"formation_energy_eV_per_atom": -2.526, "energy_above_hull_meV_per_atom": 96, "band_gap_eV": 0.0, "states_at_fermi_level_per_eV_per_atom": 0.04, "unenhanced_sommerfeld_coefficient_mJ_per_K2_per_mol_of_atoms": 0.09, "density_g_per_cm3": 4.97, "volume_Å3_per_atom": 10.67, "magnetic_order": "ferrimagnetic", "kind_of_order_is_decided_in_this_method": true, "net_moment_μB_per_formula_unit": 0.29, "dimensions_of_bonding": 3, "is_polar": true, "nearest_neighbours_Å": {"Ti–O": 2.02}, "neighbours": {"Ti1": "5 O (1 at 2.02, 2 at 2.05 and 2 at 2.19 Å) and 7 Ti at 2.73 to 2.95 Å", "Ti2 and Ti5": "5 O at 2.02 to 2.23 Å and 8 Ti at 2.72 to 3.06 Å", "Ti3": "5 O at 2.09 to 2.16 Å and 10 Ti at 2.75 to 3.03 Å", "Ti4": "6 O at 2.10 to 2.18 Å and 9 Ti at 2.76 to 2.95 Å [TiO₆ trigonal prism]", "Ti6": "5 O (1 at 2.11, 2 at 2.14 and 2 at 2.17 Å) and 8 Ti at 2.83 to 3.06 Å", "Ti7": "5 O at 2.08 to 2.20 Å and 9 Ti at 2.79 to 2.96 Å", "O1, O5 and O6": "5 Ti at 2.05 to 2.19 Å", "O2": "6 Ti at 2.16 to 2.23 Å", "O3, O4 and O7": "5 Ti at 2.02 to 2.14 Å"}, "lowest_mixture_of_other_formulas": [{"formula": "Ti2O3", "space_group": "Immm", "share_of_atoms": 0.833, "formation_energy_eV_per_atom": -3.146, "structure_is_from": "OQMD"}, {"formula": "Ti", "share_of_atoms": 0.167}], "energy_above_that_mixture_meV_per_atom": 96}, "measured": ["Measured on TiO (B1, Fm-3m): density 4.98 g/cm³ (298 K).", "Measured on TiO (cubic, Fm-3m): density 4.93 g/cm³.", "Measured on TiO (phase not stated): density 5 g/cm³.", "Measured on TiO (phase not stated): formation enthalpy -519.7 kJ/mol (298 K).", "Measured on TiO (α): formation enthalpy -124.1 kcal/mol.", "Measured on TiO (phase not stated): formation enthalpy -519.7 kJ/mol, or -2.693 eV/atom (298 K).", "Measured on TiO (Fm-3m): volume 9.11 Å³/atom (diffraction).", "Measured on TiO (Fm-3m): volume 9.89 Å³/atom (diffraction)."], "notes_on_the_results": {"notes": ["DFT reaches this structure both by itself and after a learned potential has taken the relaxation's first steps. No distortion of lower symmetry was looked for, except any that an order of spins or orbitals brings, so the crystal may be unstable against one.", "The states at the Fermi level are averaged over about 0.1 eV. Its bands overlap so little that this average may be what gives it most of them, so they and the Sommerfeld coefficient are only rough.", "Through its 5 to 6 O, each Ti shares a face with 0 to 1 Ti, edges with 3 to 8 Ti, and corners with 6 to 12 Ti (Ti–O–Ti 81 to 178°).", "Another structure of this formula, one from the Materials Project in space group P-62m, lies 83 meV per atom below the crystal. That structure has a formation energy of −2.609 eV per atom and 10.5 Å³ per atom, and is listed with 6 atoms in its primitive cell. On its own mesh of k-points, that structure's gap is zero in r²SCAN+U (a full calculation may find another magnetic order, and a gap that differs by about 1 eV). The Materials Project or the COD lists a sample in that space group.", "The lowest calculated mixture of competing phases rests on the fitted energy of Ti, with which that metal's compounds are usually off by 0.1 eV for each of its atoms, and seldom by over 0.3. Alloys and other metal-rich compounds of Ti are left out in r²SCAN+U, and one of them might lower the mixture.", "Occupations of the d shells' natural orbitals, out of 1 for each spin, with U = 1.4 eV on Ti: Ti1, majority 0.74, 0.27, 0.22, 0.18, 0.14 and minority 0.32, 0.23, 0.20, 0.19, 0.14; Ti2, majority 0.76, 0.43, 0.25, 0.20, 0.18 and minority 0.24, 0.19, 0.18, 0.13, 0.08; Ti3, majority 0.46, 0.43, 0.28, 0.23, 0.17 and minority 0.39, 0.28, 0.22, 0.18, 0.16; Ti4, majority 0.54, 0.37, 0.36, 0.16, 0.15 and minority 0.33, 0.27, 0.26, 0.16, 0.15. Other sites are left out.", "The electrons with a U may settle in several states, and this is the lowest that a search found in this cell.", "It has no gap, as the valence and conduction bands overlap, by at least 0.13 eV.", "The crystal comes out as a metal with its U, which suits insulators: a U favours moments, and an order of charges or orbitals that would open a gap can be missed."]}, "run_times": {"relaxation_and_ground_state": ["The learned potential PET-MAD, first guess at the structure, which DFT may not use (14 atoms): 12 s on 4 vCPUs (AMD EPYC).", "r²SCAN+U single point, 20 runs (14 atoms, spin-polarised): from 14 s (36 k-points, light settings) to 55 s (72 k-points) on 4 vCPUs (AMD EPYC), summing to 12 min.", "r²SCAN+U single point, 40 runs: from 9 s (14 atoms, 200 k-points, light settings) to 2.7 min (28 atoms, 384 k-points, spin-polarised) on 16 vCPUs (AMD EPYC), summing to 34 min.", "r²SCAN+U search for the lowest filling of the orbitals, 3 runs (14 atoms, 18 k-points, spin-polarised, light settings): 30 s to 1.7 min each on 4 vCPUs (AMD EPYC), summing to 2.7 min.", "r²SCAN+U relaxation, 5 runs (spin-polarised): from 41 s (14 atoms, 96 k-points, 6 steps) to 11 min (28 atoms, 160 k-points, 8 steps) on 16 vCPUs (AMD EPYC), summing to 17 min.", "r²SCAN+U single point, 21 runs (spin-polarised, light settings): from 61 s (14 atoms, 200 k-points) to 6.1 min (28 atoms, 108 k-points) on 16 vCPUs (AMD EPYC), summing to 68 min.", "r²SCAN+U single point (14 atoms, 630 k-points, spin-polarised): 6.9 min on 32 vCPUs (AMD EPYC).", "r²SCAN+U relaxation, 2 runs (14 atoms, 144 k-points, spin-polarised): 9.3 min (10 steps) and 13 min (7 steps) on 16 vCPUs (AMD EPYC).", "r²SCAN+U relaxation (14 atoms, 280 k-points, spin-polarised, 2 steps): 5.5 min on 32 vCPUs (AMD EPYC).", "r²SCAN+U single point with band energies, 4 runs (14 atoms, 768 k-points, spin-polarised): from 91 s (bands at 30 k-points) to 2.4 min (bands at 734 k-points) on 16 vCPUs (AMD EPYC), summing to 7.2 min.", "Together these used 47 vCPU-hours."]}}